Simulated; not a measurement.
{"formula": "SrInGe", "space_group": "P6_3/mmc", "property": "electric field gradients and quadrupole couplings", "method": {"name": "r²SCAN", "program": "dft", "known_error": "In our tests on 74 crystals, 83 quadrupole couplings of various elements lay typically 10% from the measured ones, and within 25% four times in five, though small ones can be far off."}, "notes": ["The gradients are for atoms at rest. Vzz is the tensor's principal value of largest size. A coupling is the size of eQVzz/h, for the isotope's tabulated quadrupole moment Q (Stone, IAEA, INDC(NDS)-0833, 2021). A site's number counts its element's sites in the structure's order.", "Spin–orbit coupling is left out, which can move the gradients at and beside In. In our tests it moved some heavy elements' by next to nothing, and Bi's in Bi₂Se₃ by over half."], "caution": "Some of these results are doubtful; see the notes after them.", "values": {"sites": {"Sr1": {"Vzz_1e21_V_per_m2": 1.65, "asymmetry": 0.0, "isotope": "87Sr", "quadrupole_coupling_size_MHz": 12.2, "highest_NQR_line_MHz": 2.03}, "Sr2": {"Vzz_1e21_V_per_m2": 2.97, "asymmetry": 0.0, "isotope": "87Sr", "quadrupole_coupling_size_MHz": 21.9, "highest_NQR_line_MHz": 3.65}, "In": {"Vzz_1e21_V_per_m2": 4.6, "asymmetry": 0.0, "Vzz_axis": "along c", "isotope": "115In", "quadrupole_coupling_size_MHz": 85.9, "highest_NQR_line_MHz": 14.3}, "Ge": {"Vzz_1e21_V_per_m2": -2.71, "asymmetry": 0.0, "isotope": "73Ge", "quadrupole_coupling_size_MHz": 12.8, "highest_NQR_line_MHz": 2.14}}}, "structure": {"cell": {"a": 4.538, "c": 18.973}, "sites": [["Sr", "2a", 0, 0, 0], ["Sr", "2b", 0, 0, 0.25], ["In", "4f", "1/3", "2/3", 0.1461], ["Ge", "4f", "1/3", "2/3", 0.6054]], "relaxed_in": "r²SCAN", "starting_structure": "a calculated one from the Alexandria database"}, "ground_state": {"method": "r²SCAN", "program": "dft", "energy_above_hull_meV_per_atom": 15, "magnetic_order": "none"}, "notes_on_the_results": {"notes": ["By Löwdin's projections, In's p orbital along the axis of Vzz holds 0.71 electrons, and the two across it 0.66 each on average. These counts move charge from anions to cations, so they compare only between sites with like neighbours, and to about 0.03 electron. In our tests an imbalance of under 0.2 electron followed the gradient poorly.", "At Sr1, Sr2 and Ge, a coarser mesh of k-points may change the gradient by up to a quarter, or by 0.04 × 10²¹ V/m² where it is small.", "The remaining notes are on the crystal's structure and ground state.", "Learned potentials relaxed some other structures of this formula and put them higher, and DFT didn't calculate them, so one may still be lower."]}, "run_times": {"this_property": ["r²SCAN single point with electric field gradients (12 atoms, 784 k-points): 11 s on 16 vCPUs (AMD EPYC).", "r²SCAN single point with electric field gradients (12 atoms, 363 k-points): 17 s on 4 vCPUs (AMD EPYC).", "r²SCAN single point (12 atoms, 363 k-points): 27 s on 4 vCPUs (AMD EPYC).", "Together these used 5.9 vCPU-minutes."]}}